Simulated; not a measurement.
{"formula": "NaFeMo2O8", "space_group": "C2/c", "property": "relaxed structure and formation energy", "method": {"name": "r²SCAN+U (U = 2.5 eV on Fe and 2.7 eV on Mo)", "program": "dft", "known_error": "On oxides and halides with a U in our tests, it missed measured formation enthalpies by 0.03 eV per atom and volumes by 1% on average. Its competing phases and elements may have used any of our builds. Put on one zero, their energies agreed within 0.13 meV per atom in nine of ten, but about one magnetic run in fifty ended in another state."}, "notes": ["A learned potential took the relaxation's first steps, and DFT finished it. No distortion of lower symmetry was looked for, except any that an order of spins or orbitals brings, so the crystal may be unstable against one.", "The hull is built from a list of measured and predicted phases of these elements, in the same method. Most of those were relaxed by a learned potential and then loosely by DFT, which in a few left the potential's cell as it was.", "The energies of the metals with a U, and of O₂, F₂ and Cl₂, each have a shift that is fitted to measured formation enthalpies.", "A label such as O1 counts that element's sites, in the structure's order.", "Through its 6 O, Na shares edges with 2 Fe, and corners with 6 Mo. Through its 6 O, Fe shares edges with 2 Na, and corners with 6 Mo. Through its 4 O, Mo shares corners with 3 Na and 3 Fe.", "The formation energy is relative to bcc Na, Fe's fitted energy, Mo's fitted energy and O₂'s fitted energy.", "Our list of phases has no other structure of this formula, so none was compared.", "Its gap is called direct or indirect in the zone of the magnetic cell, which is 4 times as large as the crystal's primitive cell and folds its bands.", "In our tests on oxides, the gap in r²SCAN with a U missed measured ones by 0.5 eV on average, and was about as often too wide as too narrow.", "r²SCAN+U can choose the wrong magnetic order, or give one to a crystal that really has none."], "structure": {"cell": {"a": 9.894, "b": 5.265, "c": 13.617, "beta": 91.03}, "sites": [["Na", "4e", 0, 0.0755, 0.25], ["Fe", "4a", 0, 0, 0], ["Mo", "8f", 0.1778, 0.4644, 0.6194], ["O", "8f", 0.0792, 0.1773, 0.6182], ["O", "8f", 0.103, 0.317, 0.0369], ["O", "8f", 0.1512, 0.1002, 0.4148], ["O", "8f", 0.1723, 0.3976, 0.2339]], "relaxed_in": "r²SCAN+U (U = 2.5 eV on Fe and 2.7 eV on Mo)", "before_relaxation": {"source": "a calculated one from the Materials Project", "space_group": "C2/c", "cell": {"a": 10.021, "b": 5.393, "c": 14.002, "beta": 90.02}, "sites": [["Na", "4e", 0, 0.073, 0.25], ["Fe", "4a", 0, 0, 0], ["Mo", "8f", 0.1741, 0.4667, 0.6178], ["O", "8f", 0.0771, 0.1792, 0.6153], ["O", "8f", 0.0997, 0.311, 0.0386], ["O", "8f", 0.153, 0.0931, 0.4155], ["O", "8f", 0.1666, 0.4054, 0.2323]]}}, "values": {"formation_energy_eV_per_atom": -1.95, "energy_above_hull_meV_per_atom": 2, "band_gap_eV": 2.81, "gap_is_direct": true, "least_direct_gap_eV": 2.81, "density_g_per_cm3": 3.73, "volume_Å3_per_atom": 14.77, "magnetic_order": "antiferromagnetic", "kind_of_order_is_decided_in_this_method": true, "net_moment_μB_per_formula_unit": 0.0, "dimensions_of_bonding": 3, "is_polar": false, "nearest_neighbours_Å": {"Mo–O": 1.72, "Fe–O": 1.98, "Na–O": 2.38}, "neighbours": {"Na": "6 O (2 at 2.38, 2 at 2.42 and 2 at 2.68 Å)", "Fe": "6 O (2 at 1.98 and 4 at 2.01 Å) [FeO₆ octahedron, angles 87 to 93°]", "Mo": "4 O at 1.72 to 1.80 Å [MoO₄ tetrahedron]", "O1": "1 Mo at 1.80 Å, 1 Fe at 2.01 Å (Mo–O–Fe 127°) and 1 Na at 2.38 Å", "O2": "1 Mo at 1.76 Å and 1 Fe at 2.01 Å (Mo–O–Fe 155°)", "O3": "1 Mo at 1.79 Å, 1 Fe at 1.98 Å (Mo–O–Fe 146°) and 1 Na at 2.68 Å", "O4": "1 Mo at 1.72 Å and 1 Na at 2.42 Å"}, "shortest_distances_of_other_pairs_Å": {"Fe–Mo": 3.41, "Na–Fe": 3.43, "Na–Mo": 3.5}, "lowest_mixture_of_other_formulas": [{"formula": "Fe2Mo3O12", "space_group": "Pbcn", "share_of_atoms": 0.472, "formation_energy_eV_per_atom": -1.854, "structure_is_from": "the Materials Project"}, {"formula": "Na2Mo2O7", "space_group": "Cmce", "share_of_atoms": 0.458, "formation_energy_eV_per_atom": -2.091, "structure_is_from": "the Materials Project"}, {"formula": "Fe2O3", "space_group": "R-3c", "share_of_atoms": 0.069, "formation_energy_eV_per_atom": -1.703, "structure_is_from": "the Materials Project"}], "energy_above_that_mixture_meV_per_atom": 2}, "notes_on_the_results": {"notes": ["Occupations of the d shells' natural orbitals, out of 1 for each spin, with U = 2.5 eV on Fe and 2.7 eV on Mo: Fe, majority 0.99 × 4, 0.98 and minority 0.24, 0.23, 0.09, 0.08 × 2; Mo, majority 0.41, 0.40 × 2, 0.39, 0.38 and minority 0.41, 0.40 × 2, 0.38, 0.37."]}, "run_times": {"relaxation_and_ground_state": ["The learned potential PET-OMat, first guess at the structure, which DFT may not use (24 atoms): 11 s on 4 vCPUs (Intel Xeon).", "r²SCAN+U single point, 18 runs (spin-polarised): from 8 s (24 atoms, 36 k-points, light settings) to 86 s (96 atoms, 32 k-points) on 16 vCPUs, summing to 7.3 min.", "r²SCAN+U single point, 2 runs (24 atoms, 30 k-points): 14 s (light settings) and 33 s (spin-polarised) on 4 vCPUs (AMD EPYC).", "r²SCAN+U relaxation (24 atoms, 30 k-points, spin-polarised, 10 steps): 28 s on 16 vCPUs (AMD EPYC).", "r²SCAN+U single point with band energies, 2 runs (96 atoms, 32 k-points, spin-polarised): 2.5 min (bands at 28 k-points) and 3.1 min (bands at 34 k-points) on 16 vCPUs (AMD EPYC).", "Together these used 3.6 vCPU-hours."]}}